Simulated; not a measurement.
{"formula": "InAsS3", "space_group": "Pnma", "property": "lattice thermal conductivity", "of": {"temperature_K": 600}, "method": {"name": "the phonons' Boltzmann equation with three-phonon, four-phonon and isotope scattering, and wave-like tunnelling between branches, on forces from r²SCAN+rVV10", "program": "The DFT code, phono3py 4.13 and FourPhonon 1.3, with our own scripts for the force constants", "known_error": "In our tests near 300 K, some in PBEsol, crystals that were too anharmonic for this method or had imaginary modes came out at 0.3 to 4 times the measured value."}, "notes": ["The crystal is taken as perfectly ordered, and any mixing of its elements on one kind of site, as in a solid solution, would usually lower the conductivity, and greatly if their masses differ widely.", "An element's sites are numbered in the order in which the structure lists them.", "Wavevectors q are in the reciprocal axes of the conventional cell.", "The remaining notes are on the crystal's structure and ground state.", "The gap in r²SCAN+rVV10 is typically 20 to 30% too narrow, by our tests."], "caution": "Some of these results are doubtful; see the notes after them.", "values": {"conductivity_W_per_m_K": null}, "structure": {"cell": {"a": 9.501, "b": 3.68, "c": 13.216}, "sites": [["In", "4c", 0.1467, 0.25, 0.0414], ["As", "4c", 0.0479, 0.25, 0.634], ["S", "4c", 0.0011, 0.25, 0.8794], ["S", "4c", 0.1583, 0.25, 0.4807], ["S", "4c", 0.3162, 0.25, 0.2001]], "relaxed_in": "r²SCAN+rVV10", "starting_structure": "a guess, made by putting other elements into another crystal's structure, and relaxing or resizing it with learned potentials"}, "ground_state": {"method": "r²SCAN+rVV10", "program": "dft", "energy_above_hull_meV_per_atom": 43, "magnetic_order": "none"}, "notes_on_the_results": {"notes": ["The conductivity isn't settled, since at 600 K the calculated widths of its phonons are on average 10.6% of their frequencies, and we trust this perturbation theory only up to 8%. The fitted force constants give no imaginary phonon.", "Much of the heat would pass by tunnelling between modes, which this method overestimates in a crystal of weakly bound layers, chains or molecules. The solution itself came to 0.91 W/(m K), as a mean over directions. That and the figures below may be far off, and count as no values. In our tests, crystals that were too anharmonic mostly came out at 0.4 to 0.9 times their measured conductivities, but CuI at 4 times. The force constants were fitted to the forces in 70 randomly displaced supercells, with Born charges found by perturbation theory with r²SCAN.", "By direction, the solution came to 0.58 W/(m K) along a, 1.71 along b and 0.43 along c. The lowest isn't settled, since much of it is tunnelling between modes, which this method overestimates across weakly bound layers or chains. The middle principal value, 0.58, may be too high, since 45% of it is tunnelling between modes, which this method overestimates across weakly bound chains or molecules.", "The heat capacity is 1.75 MJ/(m³ K). In displacements as large as classical thermal motion's, the cubic forces are 24% of the harmonic ones. The strongest bonds set that figure, which says little of a loosely held atom. Over all the modes, most of which carry little heat, the phonons' widths are on average 10.6% of their frequencies. Four-phonon collisions make 13% of the scattering of those that carry the heat.", "Half of the heat is carried by phonons below 39 cm⁻¹, and nine tenths below 126, in a spectrum that reaches 364. Half is carried by free paths of over 5.4 nm, in modes that hold 1.4% of the heat capacity. Half is carried by phonons that are faster than 1.9 km/s, and half by those that live longer than 3.2 ps. These medians follow whichever modes still carry the heat, so more scattering can raise them.", "By frequency, in steps of 20 cm⁻¹ from zero, the shares of the heat are 24, 29, 11, 7, 13, 6, 2, 1, 2 and 1%, with 5% above 200. By branch, counted from the lowest at each wavevector, the first 6 carry 17, 16, 9, 11, 8 and 3%, and the other 54 together 36%.", "These are the 8 modes with the largest shares of the heat on this mesh of 375 wavevectors, each with its number of equivalent wavevectors, its frequency, speed and lifetime, and their joint share: branch 2 at q = (0, 0, 1/5), ×2, 10 cm⁻¹, 2.0 km/s, 80 ps, 3.7%; branch 1 at q = (0, 1/15, 0), ×2, 13 cm⁻¹, 2.2 km/s, 40 ps, 2.9%; branch 5 at q = (1/5, 1/15, 1/5), ×8, 41 cm⁻¹, 3.6 km/s, 3.4 ps, 2.1%; branch 4 at q = (0, 1/15, 0), ×2, 28 cm⁻¹, 4.3 km/s, 6.4 ps, 1.8%; branch 5 at q = (1/5, 1/15, 0), ×4, 40 cm⁻¹, 3.9 km/s, 4.0 ps, 1.7%; branch 1 at q = (1/5, 1/15, 1/5), ×8, 17 cm⁻¹, 1.9 km/s, 9.2 ps, 1.6%; branch 2 at q = (0, 1/15, 1/5), ×4, 16 cm⁻¹, 2.3 km/s, 12 ps, 1.6%; branch 1 at q = (1/5, 1/15, 0), ×4, 17 cm⁻¹, 1.9 km/s, 15 ps, 1.5%. The modes nearest Γ also stand for the longer waves that the mesh misses, so their shares, and those of the lowest frequencies, depend on the mesh.", "It would be 13% higher without four-phonon scattering, the same with one isotope of each element, and 4% lower by relaxation times, which treat every collision as resisting the flow. Tunnelling between modes gives 31% of it, or 0.28 W/(m K), which is left out of the shares of the heat above. Our own correction for the longest sound waves, which phono3py's mesh samples poorly, gives 8% of the conductivity. In grains of 100 nm, whose walls scatter every phonon, it is 0.83 W/(m K), or 91% as much. That includes 0.28 W/(m K) of tunnelling, which was calculated again with the walls' scattering added to the modes' widths. Of the heat in those grains, tunnelling aside, half is carried below 43 cm⁻¹ and nine tenths below 137, and the lowest three branches carry 37%. Tunnelling isn't calculated again for the mean values without four-phonon scattering and with one isotope of each element, but is held at 0.28 W/(m K).", "By the fitted force constants, the lowest optical mode at Γ is 23 cm⁻¹, moving the atoms mostly along a, with 35% of its kinetic energy on In, 33% on S (15% on S3) and 32% on As; and the lowest mode of the waves that double the cell, at q = (0, 0, 1/2), is 16 cm⁻¹, moving the atoms mostly along a, with 37% of its kinetic energy on In, 34% on S (13% on S3 and 10% on S2) and 29% on As. Under 40 cm⁻¹ the fit can be off by tens of cm⁻¹, and can hide a weak instability. A mode can be low because its atoms are heavy, so these shares needn't show which atom is held most loosely.", "At 600 K its phonons are strongly damped. Heat then also shifts their frequencies, which is left out, and can change the value by a third or more.", "Its harmonic spectrum, by frozen waves, leaves it unsettled whether any mode is imaginary.", "The remaining notes are on the crystal's structure and ground state.", "An estimate puts this formula's other structure higher. It rests on a stored DFT result in the DFT code's r²SCAN, shifted by a fit to the scale of the DFT code's r²SCAN+rVV10. Only the shift depends on a structure that a learned potential relaxed."]}, "run_times": {"this_property": ["Drawing of randomly displaced supercells: 2 s on 4 vCPUs (AMD EPYC).", "r²SCAN+rVV10 single point, 74 runs: from 15 s (60 atoms, 2×2×2 k-mesh) to 82 s (100 atoms, 12 k-points) on 16 vCPUs (AMD EPYC), summing to 36 min.", "r²SCAN DFPT permittivity and Born charges with their ground state (20 atoms, 60 k-points, further k-points of its own for the field's response): 2.1 min on 16 vCPUs (AMD EPYC).", "phono3py and FourPhonon, phonon Boltzmann transport with three-phonon scattering and randomly sampled four-phonon processes, after a fit of force constants to given forces (20 atoms, 375 three-phonon q-points): 3.4 min on 16 vCPUs (Intel Xeon).", "Together these used 11 vCPU-hours."]}}